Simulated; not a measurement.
{"formula": "La", "space_group": "P6_3/mmc", "property": "dilute substitutional solute", "of": {"solute": "Ge"}, "method": {"name": "r²SCAN supercell, relaxed in a fixed cell and corrected for its strain", "program": "dft", "known_error": "In pure non-magnetic metals, plain r²SCAN missed 22 measured heats of solution by 0.13 eV on average and up to 0.5, 32 changes of volume by 0.6 Å³ and up to 3.8, with transition metals' the worst, and 18 bindings with a vacancy by 0.07 eV and up to 0.2, and all three heats at saturation were 0.3 to 0.7 eV too high."}, "notes": ["Those differ slightly, which adds to the error of any difference between the runs, and can by itself fail a check.", "One atom of Ge took the place of one of La in a supercell of 48 atoms that repeats every 12.0 Å, and the atoms were relaxed in the fixed cell. Each of two unlike sites was calculated.", "An element's sites are numbered in the order in which the structure lists them."], "values": {"replaces": "La", "site": ["La", "2c", "1/3", "2/3", 0.25], "heat_of_solution_from_its_element_eV": -1.4, "heat_of_solution_at_saturation_eV": 0.92, "change_of_volume_Å3_per_solute_atom": -43.2, "strongest_binding_with_a_neighbouring_vacancy_eV": null}, "structure": {"cell": {"a": 3.782, "c": 12.036}, "sites": [["La", "2a", 0, 0, 0], ["La", "2c", "1/3", "2/3", 0.25]], "relaxed_in": "r²SCAN", "starting_structure": "a measured one from the Crystallography Open Database"}, "ground_state": {"method": "r²SCAN", "program": "dft", "energy_above_hull_meV_per_atom": 0, "magnetic_order": "none"}, "notes_on_the_results": {"notes": ["With a lone vacancy of La1, a check fails. One La lies 9.7 Å away, about as far as the supercell reaches, yet its bond to one La, which is 8.9 Å from the defect, goes from 3.78 to 3.51 Å. So the distortion may be that of the defect and its copies together, and a lone one's may differ. The crystal itself has a lower form, into which the defect lets it relax. With the atom put back, the supercell of 48 atoms relaxes to 5 meV per atom under the crystal, or 0.24 eV in all. There La has moved furthest, by 0.30 Å, and to within 0.1 Å the space group is P6_3/m. In a metal, so small a gain may come from the sampling of k-points. So any figure below for the binding energy is only as calculated, and doesn't count as a value.", "Its heat of solution on La2 is −1.40 eV, counted from Ge (space group Fd-3m), so dissolving it gives off heat. The heat would be −1.26 eV on La1. At saturation the heat on La2 is 0.92 eV, with a chemical potential, counted from the element at 0 K, of −2.32 eV for Ge, in equilibrium with solid La₇Ge₃ from Alexandria. That heat depends on how stable solid La₇Ge₃ really is, for which only a predicted structure was used. The higher the heat at saturation, the less dissolves.", "With the Ge on La2, relaxing moves the nearest atoms: 12 La by 0.13 to 0.35 Å inwards. The Ge stays on the site, and as nearest neighbours has 12 La at 3.37 to 3.65 Å. By the cell's stress and the host's bulk modulus, each atom of Ge would shrink the crystal by 43.2 Å³, or 116% of a mean atom's volume. For the fixed cell's strain, 0.05 eV has been taken off its energy there. For a large misfit, larger cells changed the heats by up to 0.2 eV in our three tests, and may change them by more. One La lies 8.3 Å away, about as far as the supercell reaches, yet its bond to one La, which is 6.4 Å from the defect, goes from 3.78 to 3.93 Å. So the distortion may be that of the defect and its copies together, and a lone one's may differ. This state has no moments, and no run started with one on the solute.", "On La1 the Ge would change the volume by −44.6 Å³, and has 12 La at 3.46 to 3.62 Å.", "Its binding energy with a vacancy of La2 at 3.78 Å is 0.21 eV, so they attract. There the Ge, which is on La2, moves 0.23 Å away from the empty site. With other neighbours it is 0.08 eV for La1 at 3.72 Å. Each is counted from the solute and the vacancy in cells of their own, with every cell corrected for its strain. A lone vacancy takes 1.43 eV on La2 and 1.52 eV on La1. In the cell that gives the binding of 0.21 eV, one La lies 8.3 Å away, about as far as the supercell reaches, yet its bond to one La, which is 6.4 Å from the defect, goes from 4.13 to 4.27 Å. So the distortion may be that of the defect and its copies together, and a lone one's may differ.", "No site between the atoms was calculated. Each cell was relaxed again after the Ge, or a lone vacancy's neighbour, had been pushed 0.3 Å off its place, so that no symmetry could hold it. That lowered the cell's energy by 0.24 eV for the lone vacancy of La1 and 0.34 eV for the lone vacancy of La2, and the results above are for those forms. A lower form may still have been missed. Zero-point motion and the entropy of vibrations are left out."]}, "run_times": {"this_property": ["Choice of a supercell: 3 s on 16 vCPUs (Intel Xeon).", "r²SCAN single point, 3 runs (4 atoms, 1,500 k-points): 8 to 15 s each on 4 vCPUs (AMD EPYC), summing to 37 s.", "r²SCAN single point, 2 runs (47 atoms, 5×5×5 k-mesh): 2.0 to 3.0 min each on 16 vCPUs (AMD EPYC).", "r²SCAN relaxation in a fixed cell, 13 runs (12 k-points): from 29 s (48 atoms, 4 steps) to 5.2 min (47 atoms, 13 steps) on 16 vCPUs (AMD EPYC), summing to 32 min.", "r²SCAN single point, 6 runs (5×5×5 k-mesh): from 2.0 min (48 atoms) to 6.0 min (47 atoms) on 16 vCPUs (AMD EPYC), summing to 26 min.", "r²SCAN single point, 6 runs (5×5×5 k-mesh): from 29 min to 69 min (both of those: 47 atoms) on 16 vCPUs (AMD EPYC), summing to 5.4 h.", "r²SCAN relaxation in a fixed cell, 8 runs (12 k-points): from 34 s (48 atoms, 3 steps) to 6.5 min (47 atoms, 12 steps) on 16 vCPUs (AMD EPYC), summing to 26 min.", "Together these used 111 vCPU-hours.", "Its runs, timed or not, include those on the perfect crystal, but not any shared ones behind its elements' energies and its competing phases."]}}